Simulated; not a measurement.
{"formula": "Ag3Mn(PO4)2", "space_group": "P-1", "property": "magnetic ground state among collinear orders", "method": {"name": "r²SCAN+U (U = 1.7 eV on Mn)", "program": "dft", "known_error": "On oxides and halides with a U in our tests, it told rightly whether a magnet has a net moment or is an antiferromagnet in 158 of 184, missed measured ordered moments by 0.3 μB on average, and gave an order to 10 of 11 that really have none. Its competing phases and elements may have used one too. Put on one zero, their energies agreed within 0.13 meV per atom in nine of ten, but about one magnetic run in fifty ended in another state."}, "notes": ["The moments are spins alone, and a site's is that within a sphere whose radius is about 0.4 of its atom's shortest bond.", "In our tests on oxides, the gap in r²SCAN with a U missed measured ones by 0.5 eV on average, and was about as often too wide as too narrow."], "caution": "Some of these results are doubtful; see the notes after them.", "values": {"magnetic_order": "antiferromagnetic", "kind_of_order_is_decided_in_this_method": true, "net_moment_μB_per_formula_unit": 0.0, "site_moments_μB": {"Mn": [3.37, -3.37]}, "list_of_orders": [{"order": "the ground state's order (spins opposed in all of the Mn–Mn pairs at 4.77 Å, none at 5.23 Å and all at 7.63 Å)", "energy_meV_per_magnetic_atom": -3.2}, {"order": "spins opposed in all of the Mn–Mn pairs at 4.77 Å, none at 5.23 Å and none at 7.63 Å", "energy_meV_per_magnetic_atom": -3.2}, {"order": "spins opposed in none of the Mn–Mn pairs at 4.77 Å, all at 5.23 Å and all at 7.63 Å", "energy_meV_per_magnetic_atom": -2.6}, {"order": "spins opposed in none of the Mn–Mn pairs at 4.77 Å, all at 5.23 Å and none at 7.63 Å", "energy_meV_per_magnetic_atom": -2.5}, {"order": "parallel spins", "energy_meV_per_magnetic_atom": 0}]}, "structure": {"cell": {"a": 4.773, "b": 5.228, "c": 7.63, "alpha": 83.41, "beta": 85.23, "gamma": 64.31}, "sites": [["Ag", "1a", 0, 0, 0], ["Ag", "2i", 0.3697, 0.3561, 0.1433], ["Mn", "1b", 0, 0, 0.5], ["P", "2i", 0.3537, 0.3035, 0.7011], ["O", "2i", 0.1884, 0.2274, 0.5684], ["O", "2i", 0.2189, 0.2726, 0.8909], ["O", "2i", 0.2935, 0.9079, 0.2976], ["O", "2i", 0.3183, 0.6111, 0.6642]], "relaxed_in": "r²SCAN+U (U = 1.7 eV on Mn)", "starting_structure": "a guess, made by putting other elements into another crystal's structure, and relaxing or resizing it with learned potentials"}, "ground_state": {"method": "r²SCAN+U", "program": "dft", "energy_above_hull_meV_per_atom": 0}, "notes_on_the_results": {"notes": ["By their coarse meshes of k-points, the list's energies can be several meV off.", "Spins are opposed in all of the Mn–Mn pairs at 4.77 Å and in none at 5.23 Å. The spins form alternating (101) layers, 3.8 Å apart.", "This is the lowest state found from eight collinear starts. The list's distances and energies, per Mn, are from rougher runs with fewer k-points, on the structure relaxed from parallel spins. With the full k-points, and relaxed only where that promised a gain, this state lies 3.2 meV per Mn below parallel spins. Relaxing this order promised next to no gain, so its structure is the one to which the parallel start relaxed. The list leaves out further states, from −1.0 up.", "The electrons with a U may settle in several states, and this is the lowest that a search found in this cell."]}}